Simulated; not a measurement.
{"formula": "C4H2F2N2O3", "space_group": "P2_12_12_1", "property": "refractive index and optical absorption", "method": {"name": "r²SCAN+rVV10 by independent particles, moved to HSE06's gap, without excitons, local fields, phonons or spin–orbit coupling", "program": "dft", "known_error": "In our tests on three crystals of molecules or rare-gas atoms the refractive index was 6 to 9% too high, partly because their relaxed cells are denser than the measured ones."}, "notes": ["Local fields, which are strong in a molecule or a molecular ion, would lower the index most along its bonds, and can halve the birefringence, though they hardly changed a carbonate's.", "The onsets rest on HSE06's gap, which is too narrow in such crystals, and leave out excitons, which lower a real edge and so take back much of that error, or reverse it. In our two tests, that gap lay 0.3 and 0.4 eV above the measured edge of absorption.", "The remaining notes are on the crystal's structure and ground state.", "In a crystal of molecules, the gap in r²SCAN+rVV10 was typically 35 to 45% narrower than by G₀W₀ in our tests."], "values": {"refractive_index_at_long_wavelengths": 1.64, "electronic_permittivity": 2.67, "refractive_index_at_589_nm": 1.66, "refractive_index_at_589_nm_by_polarisation": {"along a": 1.63, "along b": 1.76, "along c": 1.58}, "birefringence_at_long_wavelengths": 0.174, "birefringence_at_589_nm": 0.189, "abbe_number": 37, "onset_of_direct_absorption_at_1_per_μm_eV": 5.05, "onset_above_band_gap_eV": 0.03, "onset_of_direct_absorption_at_10_per_μm_eV": 5.91, "direct_absorption_at_589_nm_per_μm": 0, "efficiency_of_an_ideal_solar_cell_0.5_μm_thick_by_direct_absorption_percent": 0.0}, "structure": {"cell": {"a": 6.437, "b": 7.722, "c": 10.728}, "sites": [["C", "4a", 0.001, 0.1627, 0.0757], ["C", "4a", 0.1514, 0.2028, 0.1825], ["C", "4a", 0.1519, 0.9079, 0.6893], ["C", "4a", 0.1786, 0.884, 0.0507], ["H", "4a", 0.0494, 0.1512, 0.6444], ["H", "4a", 0.0961, 0.454, 0.5281], ["O", "4a", 0.0025, 0.8622, 0.7497], ["O", "4a", 0.1317, 0.7661, 0.454], ["O", "4a", 0.1827, 0.7427, 0.0012], ["N", "4a", 0.019, 1.0001, 0.0281], ["N", "4a", 0.1668, 0.0638, 0.6315], ["F", "4a", 0.0425, 0.1667, 0.2893], ["F", "4a", 0.1996, 0.3712, 0.1851]], "relaxed_in": "r²SCAN+rVV10", "starting_structure": "a measured one from the Crystallography Open Database"}, "ground_state": {"method": "r²SCAN+rVV10", "program": "dft", "energy_above_hull_meV_per_atom": 155, "magnetic_order": "none"}, "notes_on_the_results": {"notes": ["Every transition is moved up by 1.34 eV, which makes the least direct gap 5.04 eV, as in HSE06. The band gap in HSE06 is 5.02 eV, and without phonons nothing is absorbed between the two.", "The transition across r²SCAN+rVV10's least direct gap, at Γ, is weak: its Kane energy 2|p|²/m is 0.11 eV, as a mean over polarisations (0.00 along a, 0.00 along b and 0.32 along c). The first transition at that point whose mean Kane energy is 1 eV or more lies 0.98 eV higher.", "The polarisations' onsets lie close together: their spread, from where one reaches 1 per μm to where all do, is 0.08 eV.", "Up to 12 eV, the mean ε₂, smoothed, has 5 peaks, of which the lowest in energy and the most prominent are 0.39 at 5.3 eV, 4.7 at 6.3 eV, 1.6 at 7.9 eV and 1.7 at 9.1 eV.", "The remaining notes are on the crystal's structure and ground state.", "Its volume ends 7% smaller than in the measured structure from which it began. The calculation leaves out thermal and zero-point expansion."]}, "run_times": {"this_property": ["HSE06 single point with band energies (52 atoms, 12 k-points, bands at 2 k-points): 3.0 min on 16 vCPUs (AMD EPYC).", "r²SCAN+rVV10 single point with independent-particle optics, 2 runs (52 atoms, 36 k-points): 27 s (1 k-point for the optics, 80 empty bands) and 8.4 min (128 empty bands) on 16 vCPUs.", "Together these used 3.2 vCPU-hours."]}}